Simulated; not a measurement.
{"formula": "BiP3O9", "space_group": "P2_1/c", "property": "Seebeck coefficient against doping and temperature", "of": {"carriers": "holes"}, "method": {"name": "Boltzmann equation at a constant relaxation time, on HSE06's bands with spin–orbit coupling, as our own script fitted them to its levels and r²SCAN's", "program": "The DFT code and BoltzTraP2 26.3.1", "known_error": "In our only tests with gaps over 1 eV in r²SCAN, on three oxides and TiCoSb, whose gaps reach 2.2 eV, it fell short of all 14 measured coefficients, typically by a third. Our checks add no k-points between the lines that a note describes, so a value can occasionally be off by several times what they show, above all where many bands cross near an edge, as in a supercell."}, "notes": ["Each mass is that of one parabolic band with as many holes and the same conductivity or Seebeck coefficient.", "The values without an axis are for grains of all orientations side by side. In so low a symmetry the axes are the conductivity's principal ones, which are found anew at each doping and temperature.", "While one sign of carrier conducts, the coefficient depends on how the relaxation time changes with energy, and not on its length. The second set of values has scattering in proportion to the density of states, which in doped crystals missed measurements by more, nearly always falling short, and sometimes had the wrong sign.", "The highest power factor is sought among the dopings of 10¹⁷ to 10²¹ per cm³ that give the coefficient the carriers' own sign, and leave the Fermi level within 0.5 eV of the gap.", "Doping only moves the Fermi level in the static crystal's bands, which is crude at 10²¹ per cm³. Phonon drag and polarons are left out, and whether the crystal can be so doped or so heated isn't calculated.", "The remaining notes are on the crystal's structure and ground state.", "With spin–orbit coupling a gap in r²SCAN is usually too narrow, so it needn't be nearer the real one than the gap without."], "caution": "The crystal's structure or ground state is in some doubt; see the notes after the results.", "values": {"net_doping_per_cm3": [1e+18, 1e+19, 1e+20, 1e+21], "seebeck_coefficient_microvolt_per_K": {"300 K": [582, 384, 195, 53], "600 K": [668, 469, 274, 96], "900 K": [712, 513, 316, 126]}, "seebeck_coefficient_with_scattering_by_density_of_states_microvolt_per_K": {"300 K": [528, 331, 143, 5], "600 K": [610, 412, 217, 43], "900 K": [660, 462, 265, 78]}, "seebeck_coefficient_by_axis_microvolt_per_K": {"best conducting": {"300 K": [584, 387, 199, 61], "600 K": [670, 472, 276, 91], "900 K": [706, 508, 310, 112]}, "second": {"300 K": [579, 382, 192, 40], "600 K": [664, 466, 271, 102], "900 K": [718, 520, 323, 142]}, "third": {"300 K": [581, 383, 191, 58], "600 K": [667, 468, 273, 102], "900 K": [718, 520, 323, 139]}}, "conductivity_over_relaxation_time_1e18_per_ohm_m_s": {"300 K": [0.017, 0.17, 1.6, 11], "600 K": [0.012, 0.12, 1.2, 8.5], "900 K": [0.0089, 0.089, 0.87, 6.7]}, "conductivity_over_relaxation_time_by_axis_1e18_per_ohm_m_s": {"best conducting": {"300 K": [0.026, 0.26, 2.5, 18], "600 K": [0.02, 0.2, 1.9, 14], "900 K": [0.014, 0.14, 1.4, 11]}, "second": {"300 K": [0.021, 0.21, 2.0, 12], "600 K": [0.015, 0.15, 1.4, 9.8], "900 K": [0.011, 0.11, 1.1, 8.3]}, "third": {"300 K": [0.0031, 0.031, 0.3, 1.8], "600 K": [0.0022, 0.022, 0.21, 1.5], "900 K": [0.0016, 0.016, 0.16, 1.3]}}, "fermi_level_below_the_valence_band_top_eV": {"300 K": [-0.11, -0.05, 0.02, 0.14], "600 K": [-0.29, -0.17, -0.04, 0.12], "900 K": [-0.49, -0.31, -0.13, 0.08]}, "conductivity_mass_in_electron_masses": {"300 K": [1.7, 1.7, 1.8, 2.7], "600 K": [2.3, 2.3, 2.4, 3.3], "900 K": [3.1, 3.2, 3.2, 4.2]}, "seebeck_mass_in_electron_masses": {"300 K": [2.0, 2.0, 2.0, 1.8], "600 K": [1.9, 1.9, 1.9, 1.7], "900 K": [1.8, 1.8, 1.8, 1.6]}, "highest_power_factor_over_relaxation_time_1e10_W_per_m_K2_s": {"300 K": 6.4, "600 K": 11, "900 K": 13}, "doping_at_that_power_factor_per_cm3": {"300 K": 2e+20, "600 K": 3e+20, "900 K": 5e+20}, "seebeck_coefficient_at_that_power_factor_microvolt_per_K": {"300 K": 156, "600 K": 178, "900 K": 188}, "gap_of_these_bands_eV": 5.12}, "structure": {"cell": {"a": 7.19, "b": 6.946, "c": 13.769, "beta": 93.43}, "sites": [["Bi", "4e", 0.242, 0.1366, 0.0677], ["P", "4e", 0.234, 0.6859, 0.3637], ["P", "4e", 0.2939, 0.1023, 0.3235], ["P", "4e", 0.2943, 0.6079, 0.1588], ["O", "4e", 0.0869, 0.6113, 0.4273], ["O", "4e", 0.189, 0.5946, 0.8428], ["O", "4e", 0.1978, 0.5866, 0.2602], ["O", "4e", 0.207, 0.0343, 0.5886], ["O", "4e", 0.2162, 0.1786, 0.228], ["O", "4e", 0.2838, 0.2312, 0.4083], ["O", "4e", 0.2981, 0.6863, 0.6307], ["O", "4e", 0.4299, 0.6596, 0.4032], ["O", "4e", 0.4991, 0.5302, 0.1898]], "relaxed_in": "r²SCAN", "starting_structure": "a measured one from the Crystallography Open Database"}, "ground_state": {"method": "r²SCAN", "program": "dft", "energy_above_hull_meV_per_atom": 0, "magnetic_order": "none"}, "notes_on_the_results": {"notes": ["The bands are r²SCAN's, corrected by a fit to HSE06's own levels at 35 k-points. Near the edges the fit misses a point that is left out of it by about 3 meV, on average.", "The bands have a gap of 5.12 eV, against a gap of 4.26 eV in r²SCAN with spin–orbit coupling.", "The sums count the calculated bands' states within 1.2 eV of the band edges, with BoltzTraP2's limit on the Fermi function's argument (fd._FD_XMAX) set to 60. For the second set, our script finds the mean squared velocity at each energy in bins of 0.005 meV, on up to eight randomly shifted k-meshes.", "BoltzTraP2 interpolated the bands from 474 k-points that symmetry leaves distinct, and misses further points near the edges by about 1 meV. The crystal's lattice planes lie up to 13.7 Å apart, so each k-point near a band edge was put on a line of 16 across the zone, at right angles to those planes. As a check, the sums were repeated with lines of half as many, and with a Fourier series that is smoother from one line to the next, each time with other random shifts. That changes the given tables of Seebeck coefficients and conductivities by 4% or less, with a coefficient's size taken as at least 86 μV/K and at most 500.", "The remaining notes are on the crystal's structure and ground state.", "The ground state's band edges weren't searched for again with spin–orbit coupling, so its gap with that may be too wide.", "Without spin–orbit coupling, a wide gap in r²SCAN of an oxide of Bi is typically within about 10% of the measured edge of absorption."]}, "run_times": {"this_property": ["r²SCAN+SOC single point with band energies, 6 runs (52 atoms, 18 k-points): from 34 s (bands at 5 k-points) to 3.3 min (bands at 45 k-points) on 16 vCPUs, summing to 10 min.", "Gaussian-process model of a hybrid's correction to the bands, 3 runs: 1 to 2 s each on 4 vCPUs (AMD EPYC), summing to 4 s.", "HSE06+SOC single point with band energies, 5 runs (52 atoms, 8 k-points, bands at 6 k-points, light settings): 10 to 25 min each on 8 vCPUs (Intel Xeon), summing to 90 min.", "r²SCAN+SOC single point with band energies, 9 runs (52 atoms, 18 k-points): from 2.1 min (bands at 42 k-points) to 7.5 min (bands at 43 k-points) on 16 vCPUs (Intel Xeon), summing to 40 min.", "BoltzTraP2, band interpolation and Boltzmann transport, 3 runs (52 atoms, 22 bands): from 21 s to 27 s (both of those: 474 irreducible k-points) on 4 vCPUs (AMD EPYC), summing to 71 s.", "Together these used 26 vCPU-hours."]}}